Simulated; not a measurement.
{"material": "amorphous Al₈₂Si₁₈ oxynitride with 50% N", "nominal_atomic_percent": {"Al": 36.09, "N": 27.99, "O": 27.99, "Si": 7.92}, "how_its_cells_were_made": "The learned potential PET-MAD-S 1.6 cooled 6 melts of about 100 atoms (starting temperature 3600 to 4400 K) at 79 to 96 K/ps, with its pressure corrected to DFT's, to 45% of their starting temperature, and then to 300 K in a few ps. VASP, in r²SCAN+rVV10 without spin, then relaxed each glass's atoms and volume at 0 K. Springs kept the hot anions from pairing. So fast a quench leaves more disorder than a real glass has, and the composition may really crystallise or unmix.", "cell": "Number 4 of 6. One cell's values scatter about the glass's.", "atoms_in_the_cell": {"Al": 36, "N": 28, "O": 28, "Si": 8}, "structure": {"method": "A learned potential's quench, last relaxed in r²SCAN+rVV10 by our DFT code.", "cubic_cell_side_angstrom": 10.325, "positions_angstrom": {"Al": [[6.1, 0.33, 7.36], [9.28, 4.11, 8.74], [9.0, 9.99, 9.29], [6.01, 9.99, 10.27], [3.73, 5.62, 6.7], [1.28, 0.62, 1.68], [7.87, 6.52, 2.95], [2.44, 5.92, 1.87], [1.23, 10.11, 4.55], [4.52, 2.49, 5.68], [3.88, 1.52, 0.24], [3.89, 8.88, 9.29], [5.94, 3.03, 9.36], [4.06, 5.65, 9.56], [6.37, 5.44, 7.46], [6.97, 5.22, 0.21], [8.93, 6.89, 8.59], [8.5, 5.94, 6.17], [3.06, 3.49, 8.11], [6.11, 8.06, 7.32], [9.0, 0.04, 5.85], [0.45, 1.52, 7.5], [10.12, 7.65, 4.94], [0.93, 8.83, 7.49], [4.95, 6.15, 3.89], [1.13, 5.72, 7.19], [8.45, 3.11, 5.61], [4.9, 3.98, 1.83], [5.08, 7.39, 1.42], [3.55, 1.83, 3.32], [1.08, 8.22, 9.99], [0.57, 2.27, 10.31], [0.18, 8.06, 2.14], [2.75, 7.72, 4.14], [7.56, 1.88, 0.83], [4.52, 10.14, 5.34]], "N": [[9.9, 8.42, 8.89], [7.05, 9.78, 3.4], [5.79, 4.93, 9.1], [0.92, 6.65, 0.9], [1.48, 4.93, 3.19], [9.3, 6.03, 4.46], [6.01, 9.27, 5.9], [5.1, 1.33, 4.25], [3.36, 6.03, 4.98], [3.74, 7.12, 2.65], [5.58, 9.31, 8.58], [8.65, 5.69, 10.0], [0.57, 0.02, 6.39], [1.01, 8.32, 3.77], [9.57, 3.28, 4.16], [7.93, 10.27, 0.48], [6.54, 7.04, 4.18], [9.28, 2.69, 7.2], [2.26, 8.63, 8.69], [2.73, 5.36, 8.23], [8.06, 0.24, 7.72], [8.66, 8.63, 5.36], [7.69, 1.96, 2.67], [8.71, 7.94, 2.12], [8.06, 2.81, 9.54], [9.73, 5.5, 7.59], [7.51, 6.91, 7.46], [10.23, 1.83, 1.65]], "O": [[4.12, 2.79, 9.32], [4.31, 3.87, 6.74], [7.65, 1.45, 5.26], [2.19, 0.71, 3.23], [7.36, 4.5, 6.19], [0.92, 7.38, 6.39], [6.36, 3.67, 0.9], [6.45, 6.19, 1.6], [9.9, 0.61, 4.06], [5.06, 6.63, 7.05], [9.31, 5.07, 2.11], [4.08, 2.41, 1.8], [6.4, 2.17, 7.72], [3.07, 9.27, 4.98], [4.33, 7.3, 10.13], [5.88, 1.45, 0.04], [6.14, 8.74, 1.24], [1.48, 4.54, 5.93], [0.91, 9.31, 1.1], [1.66, 2.56, 8.1], [3.66, 4.98, 0.89], [4.12, 10.08, 0.26], [10.24, 1.0, 9.17], [0.29, 4.06, 10.12], [3.1, 3.05, 4.57], [2.11, 1.49, 0.39], [4.39, 0.99, 6.68], [5.1, 4.48, 3.45]], "Si": [[9.39, 1.92, 3.09], [8.04, 1.91, 8.08], [7.65, 9.22, 1.85], [10.1, 4.76, 3.59], [7.08, 8.59, 4.69], [6.8, 1.09, 3.8], [10.01, 5.42, 0.64], [2.38, 4.6, 4.6]]}}, "density": {"method": "The volume that VASP's r²SCAN+rVV10 gave after the learned potential's quench.", "known_error": "It was 4% from the measured density (root mean square) in 45 oxide glasses and dense films.", "g_per_cm3": 3.07}, "thermal_conductivity": {"method": "Calculated by the harmonic theory of Allen and Feldman, in r²SCAN+rVV10 without spin, by our plane-wave PAW DFT code. That relaxed the cell's atoms again at its volume, to 0.003 eV/Å, and found its force constants by perturbation theory, at 500 eV and Γ. They were interpolated to 4×4×4 wavevectors, with the long-ranged forces of the Born charges. A mode's diffusivity sums its couplings to the others by the heat flux, and we gave that sum's delta function a Gaussian's standard deviation of 1.6 meV, which is four spacings of the lower half of the modes. The modes have Bose–Einstein statistics, and the structure is frozen at every temperature. Anharmonicity, the long free paths of sound waves, any electrons' heat and a film's interfaces are left out.", "known_error": "It usually reads low, and it failed its check on films. For about 55 bulk oxide glasses at room temperature, it gave a median 0.8 of the measured value, and 0.65 to 1.1 for eight in ten. About a quarter of those were measured as diffusivities, which we multiplied by our own heat capacities. For 19 oxide and nitride films the median was 0.8 too, but that range was 0.5 to 1.6, and it predicted the changes between one laboratory's films no better than assuming none. In–Zn and In–Ga–Zn oxides read 0.45 to 0.75, and no oxide of Hf or Zr could be checked. Other temperatures are nearly unchecked, and the cold values can be much lower still, as Si₃N₄'s was at 100 K.", "cautions": ["Some of these results are doubtful; see the notes after them."], "at_300_k_w_per_m_k": 1.45, "along_x_y_and_z_at_300_k_w_per_m_k": [1.47, 1.45, 1.43], "by_temperature_w_per_m_k": {"100 K": 0.538, "150 K": 0.87, "200 K": 1.13, "250 K": 1.31, "300 K": 1.45, "400 K": 1.63, "500 K": 1.74, "600 K": 1.8}, "notes_on_the_results": {"cautions": ["In this cell, some interpolated modes away from Γ are imaginary, and are left out.", "In this cell, halving or doubling the Gaussian changes the value at 100 K by 18%."]}}, "dielectric_response": {"method": "Perturbation theory in r²SCAN+rVV10 by our DFT code, on a shifted 2×2×2 mesh, with the ions' part from the harmonic modes at Γ. One soft mode can dominate that part in a cell.", "known_error": "These weren't themselves checked against measurements. In 356 oxide cells both constants were a median 2% above those of a method in VASP, whose static constant erred by about 25% against measured oxides. That one was 1.6 to 1.8 times too high for five of nine films with much La or Zr, and only 0.4 to 0.6 of the four highest measured constants, those of Nb₂O₅, SrTa₂O₆, LaLuO₃ and a bismuth borate.", "electronic_dielectric_constant": 3.48, "static_dielectric_constant": 14.4, "mean_born_charges_e": {"Al": 2.7, "N": -2.32, "O": -2.02, "Si": 3.07}}, "run_times": ["r²SCAN+rVV10 relaxation, perturbation theory with a field and Allen–Feldman sums in our DFT code (100 atoms): 332 s on 16 vCPUs (AMD EPYC)."]}